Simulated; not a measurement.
{"formula": "NbTe3", "space_group": "Cmcm", "property": "optical response and colour of a metal", "method": {"name": "r²SCAN+rVV10", "program": "dft", "known_error": "In our tests on 21 metals, its reflectance near 633 nm missed the measured one by 4 percentage points in the median, but by 19 to 28 in copper, TiN and AuAl₂, and in an earlier test by 38 in VN."}, "notes": ["The spectrum is that of independent particles, without local fields or spin–orbit coupling. The free electrons' damping isn't calculated, but taken as 0.1 eV. The transitions between bands are smeared by 0.1 eV, and their lifetimes, which would smooth peaks and dips, are left out.", "A reflectance is a flat surface's at normal incidence, and the colour is that of its mirror reflection in daylight. They and ε are means over polarisations. The film is free-standing and has that mean ε, and the sunlight is AM1.5G. The sphere is far smaller than the wavelength, and a value for a range is a mean over photon energy.", "Local fields would change ε most for light polarised perpendicular to its layers.", "The lowest plasmon is taken as the first energy at which ε₁ rises through zero with an ε₂ under 2, or under 5 if that zero is sharp. The strongest peak of energy loss can lie far higher. Over 8 eV ε₁ often grazes zero, so the plasmon can be many eV wide, and another zero could have counted. Its energy hasn't been tested against measurement."], "caution": "The crystal's structure or ground state is in some doubt; see the notes after the results.", "values": {"unscreened_plasma_energy_of_free_electrons_eV": 3.78, "least_unscreened_plasma_energy_over_polarisations_eV": 1.47, "polarisation_of_plasmon_and_onset": "along a", "lowest_plasmon_eV": 18.11, "interband_onset_eV": null, "reflectance_percent": {"450 nm": 47, "550 nm": 41, "633 nm": 41, "650 nm": 41}, "permittivity_at_633_nm": {"ε1": 9.2, "ε2": 11}, "interband_ε2": {"0.5 eV": 33, "0.75 eV": 21, "1 eV": 12, "1.25 eV": 9.2, "1.5 eV": 8.9, "2 eV": 11, "3 eV": 20, "5 eV": 8.4}, "colour_CIELAB": {"L*": 70, "a*": 1, "b*": -6, "C*": 6}, "sunlight_absorbed_by_an_opaque_piece_percent": 54, "daylight_through_a_10_nm_film_percent": 32, "width_of_hyperbolic_range_eV": 0.0, "absorption_of_a_small_sphere_in_water_um2_per_um3": {"400 to 700 nm": 9.0, "700 to 1350 nm": 6.1}, "mean_interband_ε2_from_800_to_2500_nm": 15}, "structure": {"cell": {"a": 5.934, "b": 20.105, "c": 3.71}, "sites": [["Nb", "4c", 0, 0.1666, 0.25], ["Te", "4c", 0, 0.7258, 0.25], ["Te", "8g", 0.2411, 0.9147, 0.25]], "relaxed_in": "r²SCAN+rVV10", "starting_structure": "a calculated one from the Alexandria database"}, "ground_state": {"method": "r²SCAN+rVV10", "program": "dft", "energy_above_hull_meV_per_atom": 65, "magnetic_order": "none"}, "notes_on_the_results": {"notes": ["The free electrons' plasma energy is 3.78 eV (5.8 along a, 1.5 along b and 2.7 along c). The plasmon is given for light polarised along a, where the crystal conducts best. That polarisation's ε₁ first rises through zero at 1.69 eV, but with an ε₂ of 16 that is too damped to count as a plasmon. The lowest zero that is sharp, or has little loss, is the plasmon at 18.11 eV.", "Up to 8 eV, the mean ε₂ of the transitions between bands has a local peak of 21 at 3.0 eV. For light polarised along a, the ε₂ of the transitions between bands is already over 1 at 0.3 eV, the lowest energy that is looked at, so no onset is given. A clear window, in which it stays under 1 just above the plasmon, is looked for only where the plasmon lies under 5 eV.", "At 633 nm, depending on the polarisation, it reflects 46% along a, 39% along b and 37% along c, a contrast of 9 points.", "Between 0.5 and 5 eV, a small sphere of it in water absorbs with its most prominent peak at 0.99 eV, where its cross-section for each volume is 7.2 μm² per μm³ and ε is −1.3 + 7.3i for the polarisation that absorbs most. By 5 eV that cross-section has risen further, to 58. The sphere's plasmon needs ε₁ near −3.5 and a small ε₂.", "From 5.78 eV to 7.97 eV, ε₁ is negative for one polarisation and positive for another, and that is the widest of several such stretches. But to count as hyperbolic it has to be larger in size than ε₂ in both, and no such range is 0.05 eV wide. Within that stretch it comes nearest at 7.40 eV, where ε is −2.5 + 4.2i along a, −0.02 + 7.3i along b and 1.6 + 4.6i along c.", "The remaining notes are on the crystal's structure and ground state.", "Another structure of this formula, one built by analogy with a form of NbSe₃, in space group P2_1/m, lies 50 meV per atom below the crystal."]}, "run_times": {"this_property": ["r²SCAN+rVV10 single point with independent-particle optics (8 atoms, 336 k-points, 168-point k-mesh for the optics, 135 bands, k·p interpolation between the k-points): 83 s on 4 vCPUs (AMD EPYC)."]}}